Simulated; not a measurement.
{"formula": "CaYMg14", "space_group": "P-6m2", "property": "optical response and colour of a metal", "method": {"name": "r²SCAN", "program": "dft", "known_error": "In our tests on 21 metals, its reflectance near 633 nm missed the measured one by 4 percentage points in the median, but by 19 to 28 in copper, TiN and AuAl₂, and in an earlier test by 38 in VN."}, "notes": ["The spectrum is that of independent particles, without local fields or spin–orbit coupling. The free electrons' damping isn't calculated, but taken as 0.1 eV. The transitions between bands are smeared by 0.1 eV, and their lifetimes, which would smooth peaks and dips, are left out.", "A reflectance is a flat surface's at normal incidence, and the colour is that of its mirror reflection in daylight. They and ε are means over polarisations. The film is free-standing and has that mean ε, and the sunlight is AM1.5G. The sphere is far smaller than the wavelength, and a value for a range is a mean over photon energy.", "The lowest plasmon is taken as the first energy at which ε₁ rises through zero with an ε₂ under 2, or under 5 if that zero is sharp. The strongest peak of energy loss can lie far higher. Over 8 eV ε₁ often grazes zero, so the plasmon can be many eV wide, and another zero could have counted. Its energy hasn't been tested against measurement."], "caution": "The crystal's structure or ground state is in some doubt; see the notes after the results.", "structure": {"cell": {"a": 6.617, "c": 10.355}, "sites": [["Ca", "1a", 0, 0, 0], ["Y", "1b", 0, 0, 0.5], ["Mg", "2h", "1/3", "2/3", 0.2522], ["Mg", "3j", 0.503, 0.497, 0], ["Mg", "3k", 0.5044, 0.4956, 0.5], ["Mg", "6n", 0.8291, 0.1709, 0.2524]], "relaxed_in": "r²SCAN", "starting_structure": "a calculated one from the Alexandria database"}, "values": {"unscreened_plasma_energy_of_free_electrons_eV": 3.97, "least_unscreened_plasma_energy_over_polarisations_eV": 3.2, "polarisation_of_plasmon_and_onset": "across c", "lowest_plasmon_eV": 10.78, "interband_onset_eV": null, "reflectance_percent": {"450 nm": 78, "550 nm": 83, "633 nm": 85, "650 nm": 85}, "permittivity_at_633_nm": {"ε1": -24, "ε2": 11}, "interband_ε2": {"0.5 eV": 213, "0.75 eV": 86, "1 eV": 49, "1.25 eV": 39, "1.5 eV": 26, "2 eV": 9.7, "3 eV": 4.5, "5 eV": 1.6}, "plasmonic_quality_−ε1/ε2_at_633_nm": 2.2, "colour_CIELAB": {"L*": 93, "a*": 0, "b*": 4, "C*": 4}, "sunlight_absorbed_by_an_opaque_piece_percent": 17, "daylight_through_a_10_nm_film_percent": 31, "width_of_hyperbolic_range_eV": 0.0, "absorption_of_a_small_sphere_in_water_um2_per_um3": {"400 to 700 nm": 14, "700 to 1350 nm": 1.9}, "mean_interband_ε2_from_800_to_2500_nm": 69}, "ground_state": {"method": "r²SCAN", "program": "dft", "energy_above_hull_meV_per_atom": 56, "magnetic_order": "none"}, "notes_on_the_results": {"notes": ["The free electrons' plasma energy is 3.97 eV (4.3 across c and 3.2 along c). The plasmon is given for light polarised across c, where the crystal conducts best. With the transitions between bands, the lowest plasmon lies at 10.78 eV, where that polarisation's ε₁ rises through zero and ε₂, with the free electrons' part, is 0.10.", "For light polarised across c, the ε₂ of the transitions between bands is already over 1 at 0.3 eV, the lowest energy that is looked at, so no onset is given. A clear window, in which it stays under 1 just above the plasmon, is looked for only where the plasmon lies under 5 eV.", "The absorption of a small sphere of it in water has no strong, clear peak between 0.5 and 5 eV, but rises to 312 μm² per μm³ by 5 eV. The sphere's plasmon needs ε₁ near −3.5 and a small ε₂.", "The remaining notes are on the crystal's structure and ground state.", "Learned potentials relaxed some other structures of this formula and put them higher, and DFT didn't calculate them, so one may still be lower."]}, "run_times": {"this_property": ["r²SCAN single point with independent-particle optics (16 atoms, 245 k-points, 205 bands, k·p interpolation between the k-points): 3.2 min on 4 vCPUs (AMD EPYC)."]}}